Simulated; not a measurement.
{"formula": "CsNiF3", "space_group": "R-3m", "property": "surface energy and band edges", "of": {"face": "(1 0 -1 1)", "terminations": ["Cs, with F at 0.31 Å beneath it as cut", "CsF, with Cs at 1.11 Å beneath it as cut"]}, "method": {"name": "r²SCAN+U (U = 2.4 eV on Ni) on a slab, with HSE06 for the band edges that are marked so", "program": "dft", "known_error": "Magnets with a gap are untested, and on ten faces of other crystals ionisation energies were on average 0.8 eV too low in r²SCAN and 0.4 eV off in HSE06, and up to 1.7 and 1.1 too low. No slab in those tests had a U."}, "notes": ["The slab was started in the crystal's magnetic order, and no other was tried at the face.", "The band edges are the crystal's own, and leave out the face's states in the gap, which either side may hold.", "The moments are sizes, for each element's outermost atoms, however deep those lie. Each is within a sphere whose radius is about 0.4 of its atom's shortest bond, so a change in that bond at the face changes the value by that alone.", "The cut breaks 25.5 Cs–F (3.07 to 3.19 Å) and 2.1 Ni–F (2.05 Å) bonds per nm², for the two new faces together.", "The slab's two sides differ, so its energy and stress are their means, and any pair of numbers is in the order of the terminations.", "With a U, the d or f electrons at a face may have several states, and no other was sought.", "The slab is bare and stoichiometric. A learned potential (PET-OMat) chose its cut and starting positions, from which r²SCAN+U relaxed it, with its middle held. A reconstruction may have been missed.", "The remaining notes are on the crystal's structure and ground state.", "In our tests on five chlorides and bromides, the gap in r²SCAN with a U was up to 1.5 eV too narrow. We have tested no fluoride, whose gap may be several eV too narrow.", "r²SCAN+U can choose the wrong magnetic order, or give one to a crystal that really has none."], "values": {"mean_surface_energy_J_per_m2": 0.33, "ionisation_energy_eV": [6.45, 5.75], "electron_affinity_eV": [1.48, 0.78], "ionisation_energy_hse06_eV": [7.03, 6.35], "electron_affinity_hse06_eV": [0.93, 0.25], "filled_surface_states_above_valence_top_eV": 0.19, "empty_surface_states_below_conduction_bottom_eV": 0.76, "mean_tensile_surface_stress_averaged_over_directions_N_per_m": 0.3, "outer_atoms_move_out_from_slab_middle_A": [{"Cs": 0.01}, {"F": -0.25, "Cs": -0.13}], "moment_within_spheres_of_topmost_atoms_μB": [{"Ni": 1.7}, {"Ni": 1.72}], "their_moment_within_spheres_in_the_crystal_μB": [{"Ni": 1.75}, {"Ni": 1.75}]}, "structure": {"cell": {"a": 6.149, "c": 22.292}, "sites": [["Cs", "3a", 0, 0, 0], ["Cs", "6c", 0, 0, 0.2147], ["Ni", "3b", 0, 0, 0.5], ["Ni", "6c", 0, 0, 0.3793], ["F", "9e", 0.5, 0, 0], ["F", "18h", 0.1421, 0.8579, 0.5595]], "relaxed_in": "r²SCAN+U (U = 2.4 eV on Ni)", "starting_structure": "a calculated one from the Materials Project", "slab": {"atoms": 90, "thickness_A": 15.5, "surface_cell": {"a": 6.15, "b": 15.28, "gamma": 90.0}}}, "ground_state": {"method": "r²SCAN+U", "program": "dft", "energy_above_hull_meV_per_atom": 0, "magnetic_order": "antiferromagnetic"}, "notes_on_the_results": {"notes": ["Another cut of this face gives 0.33 J/m²."]}, "run_times": {"this_property": ["The learned potential PET-OMat, first guess at the structure, which DFT may not use (30 atoms): 10 s on 4 vCPUs (AMD EPYC).", "The learned potential PET-OMat, screening and relaxations of candidate slabs, 5 runs: from 9 s (at most 96 atoms) to 4.3 min (at most 200 atoms, 6 faces) on 16 vCPUs, summing to 13 min.", "r²SCAN+U single point, 15 runs (spin-polarised): from 21 s (60 atoms, 2 k-points, cell with vacuum) to 13 min (180 atoms, 4 k-points, cell with vacuum) on 16 vCPUs (AMD EPYC), summing to 44 min.", "r²SCAN+U single point, 3 runs (270 atoms, 4 k-points, spin-polarised, cell with vacuum): 10 to 12 min each on 32 vCPUs (AMD EPYC), summing to 33 min.", "r²SCAN+U relaxation in a fixed cell, 6 runs (spin-polarised, cell with vacuum): from 62 s (60 atoms, 6 k-points, 4 steps) to 2.8 min (90 atoms, 6 k-points, 5 steps) on 16 vCPUs (AMD EPYC), summing to 11 min.", "r²SCAN+U relaxation in a fixed cell, 3 runs (3 k-points, spin-polarised, cell with vacuum): from 5.2 min (180 atoms, 5 steps) to 18 min (270 atoms, 6 steps) on 32 vCPUs (AMD EPYC), summing to 30 min.", "r²SCAN+U single point with band energies, 3 runs (8 k-points, spin-polarised, cell with vacuum): from 3.7 min (90 atoms, bands at 14 k-points) to 9.7 min (150 atoms, bands at 17 k-points) on 16 vCPUs (AMD EPYC), summing to 18 min.", "r²SCAN+U single point with band energies (30 atoms, 16 k-points, bands at 1 k-point, spin-polarised): 21 s on 4 vCPUs (AMD EPYC).", "r²SCAN+U single point with band energies (270 atoms, 4 k-points, bands at 11 k-points, spin-polarised, cell with vacuum): 29 min on 32 vCPUs (AMD EPYC).", "HSE06 single point, 4 runs (spin-polarised): from 54 s (30 atoms, 16 k-points) to 3.5 min (90 atoms, 2 k-points, cell with vacuum) on 16 vCPUs (AMD EPYC), summing to 9.0 min.", "Together these used 75 vCPU-hours.", "These runs were for 5 cuts of its faces together."]}}